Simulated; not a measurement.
{"formula": "La2Au3Ga5", "space_group": "Ibam", "property": "orbital make-up of the electronic states", "method": {"name": "r²SCAN, with Löwdin's projections of the states", "program": "our DFT code", "known_error": "In our tests on 61 crystals, our DFT code and VASP agreed within 0.05 eV on a centre and 1 point on a share nine times in ten, but another choice of orbitals often changes a share by 10 to 60% of itself, and typically moves a centre by 0.1 eV, or by 0.3 for an early metal's d and 0.7 for a metal's p."}, "notes": ["Our DFT code projects the states on free atoms' orbitals, made orthogonal by Löwdin's method, and our own script averages over energy, so counts and shares are approximate.", "A shell's centre is the mean energy of the middle 80% of its filled states, over all its element's atoms, and its marks are the means around their 10% and 90% points. Its count includes its share of the bonds, so a formally empty shell has one too.", "Energies are from the Fermi level, and states are counted down to −12 eV, or −17 for La 5d, Ga 4s and Ga 4p. A shell may have gaps between its marks, so its centre is a mean and needn't be a level. Weight in a distant band can pull a mark far out, and the centre too.", "Densities of states are of both spins, and are converged to about 5%, except beside narrow peaks and in dips. Those at the Fermi level are averaged over about 0.1 eV, so beside a steep edge they take in its tail.", "The rest of the states lies in shells that aren't named, such as most elements' outer s, or in no orbital, as between the atoms. Most metals' empty p shells aren't projected on, so their neighbours' counts and shares take in part of that weight.", "The d shell of La is wide enough to take in part of the neighbours' states, so its weight in the filled states and at the Fermi level can be too high.", "The f shell of La is empty in the free atom, so its count is mixed in from other states, and its weight in the filled states and at the Fermi level depends much on the projection.", "These states are calculated without spin–orbit coupling, which would split Au 5d."], "structure": {"cell": {"a": 10.588, "b": 12.426, "c": 6.254}, "sites": [["La", "8j", 0.2386, 0.3732, 0], ["Au", "4a", 0, 0, 0.25], ["Au", "8j", 0.1198, 0.6321, 0], ["Ga", "4b", 0.5, 0, 0.25], ["Ga", "8g", 0, 0.2352, 0.25], ["Ga", "8j", 0.1425, 0.118, 0]], "relaxed_in": "r²SCAN", "starting_structure": "a calculated one from the Alexandria database"}, "values": {"filled_shells": {"La 5d": {"electrons_per_atom": 2.1, "centre_eV": -2.41, "lower_mark_eV": -7.1, "upper_mark_eV": -0.3}, "La 4f": {"electrons_per_atom": 0.2, "centre_eV": -1.83, "lower_mark_eV": -5.7, "upper_mark_eV": -0.2}, "Au 5d": {"electrons_per_atom": 9.5, "centre_eV": -5.26, "lower_mark_eV": -6.4, "upper_mark_eV": -3.8}, "Ga 4s": {"electrons_per_atom": 1.2, "centre_eV": -6.58, "lower_mark_eV": -9.4, "upper_mark_eV": -2.0}, "Ga 4p": {"electrons_per_atom": 2.2, "centre_eV": -3.16, "lower_mark_eV": -7.4, "upper_mark_eV": -0.6}}, "states_at_the_fermi_level_per_eV_per_atom": 0.41, "mean_states_per_eV_per_atom_in_ranges_from_the_fermi_level": {"−1.5 to 0 eV": 0.49, "−0.3 to 0 eV": 0.4, "0 to 0.3 eV": 0.35, "0 to 1.5 eV": 0.31}, "shares_at_the_fermi_level_percent": {"Ga 4p": 38, "La 5d": 37, "Au 5d": 8, "Ga 4s": 6, "La 4f": 5, "the rest": 7}, "states_at_the_fermi_level_per_eV_per_atom_of_its_element": {"La 5d": 0.76, "La 4f": 0.1, "Au 5d": 0.11, "Ga 4s": 0.046, "Ga 4p": 0.31}}, "ground_state": {"method": "r²SCAN", "program": "our DFT code", "energy_above_hull_meV_per_atom": 0, "magnetic_order": "none"}, "notes_on_the_results": {"notes": ["Within 1.5 eV of the Fermi level the density of states, per eV and atom and averaged over about 0.1 eV, is highest (0.60) at −0.95 eV. It stays above half of that from −2.58 to +0.23 eV, which reaches beyond those 1.5 eV. Within 1.5 eV of the Fermi level it is lowest (0.26) at +0.35 eV."]}, "run_times": {"this_property": ["Our DFT code, r²SCAN single point with density of states (20 atoms, 7×7×7 k-mesh, 12×12×12 k-mesh for the density of states): 2.1 min on 16 vCPUs (AMD EPYC)."]}}